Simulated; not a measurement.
{"series": "AlN with 2 In on cation sites and 2 X on cation sites, in a cell of 48 formula units, stress-free", "what_changes": "the element X", "about": "These values are gathered from the members' own records, and the series may have further members that aren't given here. A pair of members is compared in the methods that have both. The methods disagree on it if two put it in opposite orders, each by more than any stated margin, and it's otherwise too close to tell if one is within that margin. Signs are counted likewise. A percentage is null where the mean size is within the margin. Agreement between methods doesn't show that they're right.", "quantities": [{"quantity": "the rock salt phase's energy over the wurtzite phase's, in meV per formula unit", "methods_and_checks": ["DFT, from structures that the learned potential PET-MAD proposed. Each semilocal functional has its own relaxations, and any other method is a single point on those of r²SCAN+rVV10. Rock salt's cations are always quasi-random. The nearest checks against measurements follow, for r²SCAN+rVV10. The dopant's share past which rock salt is lower than wurtzite, against where it first appears in films: 33% off on 4 values (mark 25%). This missed our marks. It's 49% against 35 to 40% in AlScN, 37% against 58% in ZnMgO, and 19% against 30% in AlCrN."], "members": [{"member": "Y", "r²SCAN+rVV10": 366.2, "r²SCAN": 408.5, "PBEsol": 272.2, "LDA": 263.0, "HSE06": 361.3}, {"member": "La", "r²SCAN+rVV10": 441.1, "r²SCAN": 481.7, "PBEsol": 337.8, "LDA": 333.6, "HSE06": 435.7}, {"member": "Lu", "r²SCAN+rVV10": 351.8, "r²SCAN": 394.7, "PBEsol": 261.1, "LDA": 250.4, "HSE06": 350.0}, {"member": "Gd", "r²SCAN+rVV10": 389.6, "r²SCAN": 432.0, "PBEsol": 293.0, "LDA": 284.8, "HSE06": 386.0}], "agreement": {"margin": 2.0, "all methods": {"on_each_member's_sign": {"agree": 4, "disagree": 0}, "on_each_pair's_order": {"agree": 6, "disagree": 0}}, "r²SCAN against r²SCAN+rVV10": {"on_each_member's_sign": {"agree": 4, "disagree": 0}, "on_each_pair's_order": {"agree": 6, "disagree": 0}, "mean_difference": 42.0, "mean_absolute_difference_as_percent_of_the_mean_size": 10.9, "mean_absolute_difference_in_changes_between_members_as_percent_of_their_mean_size": 2.4}, "PBEsol against r²SCAN+rVV10": {"on_each_member's_sign": {"agree": 4, "disagree": 0}, "on_each_pair's_order": {"agree": 6, "disagree": 0}, "mean_difference": -96.2, "mean_absolute_difference_as_percent_of_the_mean_size": 24.8, "mean_absolute_difference_in_changes_between_members_as_percent_of_their_mean_size": 13.9}, "LDA against r²SCAN+rVV10": {"on_each_member's_sign": {"agree": 4, "disagree": 0}, "on_each_pair's_order": {"agree": 6, "disagree": 0}, "mean_difference": -104.0, "mean_absolute_difference_as_percent_of_the_mean_size": 26.9, "mean_absolute_difference_in_changes_between_members_as_percent_of_their_mean_size": 6.8}, "HSE06 against r²SCAN+rVV10": {"on_each_member's_sign": {"agree": 4, "disagree": 0}, "on_each_pair's_order": {"agree": 6, "disagree": 0}, "mean_difference": -3.93, "mean_absolute_difference_as_percent_of_the_mean_size": 1.0, "mean_absolute_difference_in_changes_between_members_as_percent_of_their_mean_size": 4.2}}}, {"quantity": "the wurtzite phase's gap, in eV", "methods_and_checks": ["DFT, from structures that the learned potential PET-MAD proposed. Each semilocal functional has its own relaxations, and any other method is a single point on those of r²SCAN+rVV10. The gap counts a defect's level. The nearest checks against measurements follow. The HSE06 gap, against AlScN, AlBN, AlYN and ZnMgO films: 12% off on 13 values (mark 10%); the changes are 39% off; 7 of 8 go the right way. This missed our marks."], "members": [{"member": "Y", "r²SCAN+rVV10": 4.11, "r²SCAN": 4.13, "PBEsol": 3.46, "LDA": 3.69, "HSE06": 4.92}, {"member": "La", "r²SCAN+rVV10": 3.53, "r²SCAN": 3.54, "PBEsol": 2.9, "LDA": 3.08, "HSE06": 4.37}, {"member": "Lu", "r²SCAN+rVV10": 4.23, "r²SCAN": 4.24, "PBEsol": 3.55, "LDA": 3.81, "HSE06": 5.0}, {"member": "Gd", "r²SCAN+rVV10": 4.04, "r²SCAN": 4.05, "PBEsol": 3.38, "LDA": 3.61, "HSE06": 4.83}], "agreement": {"margin": 0.03, "all methods": {"on_each_member's_sign": {"agree": 4, "disagree": 0}, "on_each_pair's_order": {"agree": 6, "disagree": 0}}, "r²SCAN against r²SCAN+rVV10": {"on_each_member's_sign": {"agree": 4, "disagree": 0}, "on_each_pair's_order": {"agree": 6, "disagree": 0}, "mean_difference": 0.0125, "mean_absolute_difference_as_percent_of_the_mean_size": 0.3, "mean_absolute_difference_in_changes_between_members_as_percent_of_their_mean_size": 1.4}, "PBEsol against r²SCAN+rVV10": {"on_each_member's_sign": {"agree": 4, "disagree": 0}, "on_each_pair's_order": {"agree": 6, "disagree": 0}, "mean_difference": -0.655, "mean_absolute_difference_as_percent_of_the_mean_size": 16.5, "mean_absolute_difference_in_changes_between_members_as_percent_of_their_mean_size": 7.4}, "LDA against r²SCAN+rVV10": {"on_each_member's_sign": {"agree": 4, "disagree": 0}, "on_each_pair's_order": {"agree": 6, "disagree": 0}, "mean_difference": -0.43, "mean_absolute_difference_as_percent_of_the_mean_size": 10.8, "mean_absolute_difference_in_changes_between_members_as_percent_of_their_mean_size": 4.6}, "HSE06 against r²SCAN+rVV10": {"on_each_member's_sign": {"agree": 4, "disagree": 0}, "on_each_pair's_order": {"agree": 6, "disagree": 0}, "mean_difference": 0.802, "mean_absolute_difference_as_percent_of_the_mean_size": 20.2, "mean_absolute_difference_in_changes_between_members_as_percent_of_their_mean_size": 10.6}}}, {"quantity": "the barrier to uniform reversal by the layered hexagonal structure, in meV per formula unit", "methods_and_checks": ["DFT, from structures that the learned potential PET-MAD proposed. Each semilocal functional has its own relaxations, and any other method is a single point on those of r²SCAN+rVV10. A barrier is its top over the starting state, so it leaves out the larger climb from any lower structure on the way. Barriers have no measured values. The nearest checks against measurements follow, for r²SCAN+rVV10. The steepest slope of a uniform reversal's energy against its polarisation, in stress-free cells, against alloy films' coercive fields: 4.0 times as large on 9 values (mark 50%). This missed our marks. In clamped AlScN it's 6 times. Films switch by nuclei and moving walls. That slope's relative changes, against those of coercive fields: the changes are 39% off; 12 of 14 go the right way. This met our marks."], "members": [{"member": "Y", "r²SCAN+rVV10": 240.3, "r²SCAN": 249.5, "PBEsol": 204.6, "LDA": 204.9, "HSE06": 237.6}, {"member": "La", "r²SCAN+rVV10": 274.7, "r²SCAN": 283.4, "PBEsol": 233.2, "LDA": 235.5, "HSE06": 270.5}, {"member": "Lu", "r²SCAN+rVV10": 234.5, "r²SCAN": 243.8, "PBEsol": 200.7, "LDA": 200.4, "HSE06": 233.4}, {"member": "Gd", "r²SCAN+rVV10": 249.0, "r²SCAN": 258.3, "PBEsol": 211.9, "LDA": 212.5, "HSE06": 246.7}], "agreement": {"margin": 2.0, "all methods": {"on_each_member's_sign": {"agree": 4, "disagree": 0}, "on_each_pair's_order": {"agree": 6, "disagree": 0}}, "r²SCAN against r²SCAN+rVV10": {"on_each_member's_sign": {"agree": 4, "disagree": 0}, "on_each_pair's_order": {"agree": 6, "disagree": 0}, "mean_difference": 9.12, "mean_absolute_difference_as_percent_of_the_mean_size": 3.7, "mean_absolute_difference_in_changes_between_members_as_percent_of_their_mean_size": 1.5}, "PBEsol against r²SCAN+rVV10": {"on_each_member's_sign": {"agree": 4, "disagree": 0}, "on_each_pair's_order": {"agree": 6, "disagree": 0}, "mean_difference": -37.0, "mean_absolute_difference_as_percent_of_the_mean_size": 14.8, "mean_absolute_difference_in_changes_between_members_as_percent_of_their_mean_size": 18.9}, "LDA against r²SCAN+rVV10": {"on_each_member's_sign": {"agree": 4, "disagree": 0}, "on_each_pair's_order": {"agree": 6, "disagree": 0}, "mean_difference": -36.3, "mean_absolute_difference_as_percent_of_the_mean_size": 14.5, "mean_absolute_difference_in_changes_between_members_as_percent_of_their_mean_size": 12.7}, "HSE06 against r²SCAN+rVV10": {"on_each_member's_sign": {"agree": 4, "disagree": 0}, "on_each_pair's_order": {"agree": 6, "disagree": 0}, "mean_difference": -2.58, "mean_absolute_difference_as_percent_of_the_mean_size": 1.0, "mean_absolute_difference_in_changes_between_members_as_percent_of_their_mean_size": 7.5}}}, {"quantity": "the barrier on the lowest free path found, in meV per formula unit", "methods_and_checks": ["DFT, from structures that the learned potential PET-MAD proposed. Each semilocal functional has its own relaxations, and any other method is a single point on those of r²SCAN+rVV10. A barrier is its top over the starting state, so it leaves out the larger climb from any lower structure on the way. On a free path the rows of atoms needn't reverse in step, so its barrier depends on the cell's size. The main method is r²SCAN+rVV10. The other methods have only the saddle that is highest in the main one. Barriers have no measured values. The nearest checks against measurements follow, for r²SCAN+rVV10. The steepest slope of a uniform reversal's energy against its polarisation, in stress-free cells, against alloy films' coercive fields: 4.0 times as large on 9 values (mark 50%). This missed our marks. In clamped AlScN it's 6 times. Films switch by nuclei and moving walls. That slope's relative changes, against those of coercive fields: the changes are 39% off; 12 of 14 go the right way. This met our marks."], "members": [{"member": "Y", "r²SCAN+rVV10": 81.9, "r²SCAN": 78.6, "PBEsol": 80.0, "LDA": 83.0, "HSE06": 78.6}, {"member": "La", "r²SCAN+rVV10": 80.1, "r²SCAN": 75.9, "PBEsol": 79.6, "LDA": 83.4, "HSE06": 76.9}, {"member": "Lu", "r²SCAN+rVV10": 85.1, "r²SCAN": 81.8, "PBEsol": 83.0, "LDA": 86.5, "HSE06": 81.1}, {"member": "Gd", "r²SCAN+rVV10": 82.6, "r²SCAN": 79.2, "PBEsol": 80.7, "LDA": 84.0, "HSE06": 79.0}], "agreement": {"margin": 2.0, "all methods": {"on_each_member's_sign": {"agree": 4, "disagree": 0}, "on_each_pair's_order": {"agree": 3, "disagree": 0, "too_close_to_tell": 3}}, "r²SCAN against r²SCAN+rVV10": {"on_each_member's_sign": {"agree": 4, "disagree": 0}, "on_each_pair's_order": {"agree": 4, "disagree": 0, "too_close_to_tell": 2}, "mean_difference": -3.55, "mean_absolute_difference_as_percent_of_the_mean_size": 4.3, "mean_absolute_difference_in_changes_between_members_as_percent_of_their_mean_size": 17.8}, "PBEsol against r²SCAN+rVV10": {"on_each_member's_sign": {"agree": 4, "disagree": 0}, "on_each_pair's_order": {"agree": 3, "disagree": 0, "too_close_to_tell": 3}, "mean_difference": -1.6, "mean_absolute_difference_as_percent_of_the_mean_size": 1.9, "mean_absolute_difference_in_changes_between_members_as_percent_of_their_mean_size": 30.6}, "LDA against r²SCAN+rVV10": {"on_each_member's_sign": {"agree": 4, "disagree": 0}, "on_each_pair's_order": {"agree": 3, "disagree": 0, "too_close_to_tell": 3}, "mean_difference": 1.8, "mean_absolute_difference_as_percent_of_the_mean_size": 2.2, "mean_absolute_difference_in_changes_between_members_as_percent_of_their_mean_size": 42.0}, "HSE06 against r²SCAN+rVV10": {"on_each_member's_sign": {"agree": 4, "disagree": 0}, "on_each_pair's_order": {"agree": 4, "disagree": 0, "too_close_to_tell": 2}, "mean_difference": -3.52, "mean_absolute_difference_as_percent_of_the_mean_size": 4.3, "mean_absolute_difference_in_changes_between_members_as_percent_of_their_mean_size": 17.2}}}, {"quantity": "the polarisation that reverses by the layered hexagonal structure, in μC/cm²", "methods_and_checks": ["DFT, from structures that the learned potential PET-MAD proposed. Each semilocal functional has its own relaxations, and any other method is a single point on those of r²SCAN+rVV10. The nearest checks against measurements follow, for r²SCAN+rVV10. The polarisation, against the remanent one of AlScN, AlBN, AlYN, AlGdN, GaScN and ZnMgO films: 7% off on 15 values (mark 10%); the changes are 37% off; 6 of 6 go the right way. This met our marks."], "members": [{"member": "Y", "r²SCAN+rVV10": 129.8, "r²SCAN": 129.6, "PBEsol": 128.9, "LDA": 130.9}, {"member": "La", "r²SCAN+rVV10": 129.8, "r²SCAN": 129.5, "PBEsol": 128.8, "LDA": 131.0}, {"member": "Lu", "r²SCAN+rVV10": 130.5, "r²SCAN": 130.2, "PBEsol": 129.5, "LDA": 131.7}, {"member": "Gd", "r²SCAN+rVV10": 129.9, "r²SCAN": 129.7, "PBEsol": 129.0, "LDA": 131.1}], "agreement": {"margin": 0.3, "all methods": {"on_each_member's_sign": {"agree": 4, "disagree": 0}, "on_each_pair's_order": {"agree": 3, "disagree": 0, "too_close_to_tell": 3}}, "r²SCAN against r²SCAN+rVV10": {"on_each_member's_sign": {"agree": 4, "disagree": 0}, "on_each_pair's_order": {"agree": 3, "disagree": 0, "too_close_to_tell": 3}, "mean_difference": -0.25, "mean_absolute_difference_as_percent_of_the_mean_size": 0.2, "mean_absolute_difference_in_changes_between_members_as_percent_of_their_mean_size": 18.2}, "PBEsol against r²SCAN+rVV10": {"on_each_member's_sign": {"agree": 4, "disagree": 0}, "on_each_pair's_order": {"agree": 3, "disagree": 0, "too_close_to_tell": 3}, "mean_difference": -0.95, "mean_absolute_difference_as_percent_of_the_mean_size": 0.7, "mean_absolute_difference_in_changes_between_members_as_percent_of_their_mean_size": 18.2}, "LDA against r²SCAN+rVV10": {"on_each_member's_sign": {"agree": 4, "disagree": 0}, "on_each_pair's_order": {"agree": 3, "disagree": 0, "too_close_to_tell": 3}, "mean_difference": 1.17, "mean_absolute_difference_as_percent_of_the_mean_size": 0.9, "mean_absolute_difference_in_changes_between_members_as_percent_of_their_mean_size": 13.6}}}]}